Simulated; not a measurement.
{"formula": "La2MgAlO6", "space_group": "R-3", "property": "relaxed structure and formation energy", "method": {"name": "r²SCAN", "program": "dft", "known_error": "On oxides and halides in our tests, it missed measured formation enthalpies by 0.07 eV per atom and volumes by 1% on average. Its competing phases and elements may have used any of our builds. Put on one zero, their energies agreed within 0.13 meV per atom in nine of ten, but about one magnetic run in fifty ended in another state."}, "notes": ["A learned potential took the relaxation's first steps, and DFT finished it. No distortion of lower symmetry was looked for, except any that an order of spins or orbitals brings, so the crystal may be unstable against one.", "The hull is built from a list of measured and predicted phases of these elements, in the same method. Most of those were relaxed by a learned potential and then loosely by DFT, which in a few left the potential's cell as it was.", "The states at the Fermi level are averaged over about 0.1 eV.", "Through its 9 O, La shares faces with 1 Mg and 1 Al, edges with 6 La, 3 Mg and 3 Al, and corners with 6 La. Through its 6 O, Mg shares faces with 2 La, edges with 6 La, and corners with 6 Al. Through its 6 O, Al shares faces with 2 La, edges with 6 La, and corners with 6 Mg.", "The formation energy is relative to double hcp La, hcp Mg, fcc Al and O₂ molecules.", "Our list of phases has no other structure of this formula, so none was compared.", "r²SCAN can give a metal moments that are too large, or that the real one lacks, and can choose the wrong order."], "caution": "Some of these results are doubtful; see the notes after them.", "values": {"formation_energy_eV_per_atom": -3.257, "energy_above_hull_meV_per_atom": 89, "cohesive_energy_eV_per_atom": 6.28, "band_gap_eV": 0.0, "states_at_fermi_level_per_eV_per_atom": 0.37, "unenhanced_sommerfeld_coefficient_mJ_per_K2_per_mol_of_atoms": 0.86, "density_g_per_cm3": 6.09, "volume_Å3_per_atom": 11.59, "magnetic_order": "ferromagnetic", "kind_of_order_is_decided_in_this_method": true, "net_moment_μB_per_formula_unit": 1.0, "dimensions_of_bonding": 3, "is_polar": false, "nearest_neighbours_Å": {"Al–O": 1.89, "Mg–O": 2.03, "La–O": 2.43}, "neighbours": {"La": "9 O (3 at 2.43, 3 at 2.71 and 3 at 2.75 Å) [3 more O at 3.09 Å]", "Mg": "6 O at 2.03 Å [MgO₆ octahedron]", "Al": "6 O at 1.89 Å [AlO₆ octahedron]", "O": "1 Al at 1.89 Å, 1 Mg at 2.03 Å and 3 La (1 at 2.43, 1 at 2.71 and 1 at 2.75 Å)"}, "shortest_distances_of_other_pairs_Å": {"La–Al": 3.28, "La–Mg": 3.3, "La–La": 3.86, "Mg–Al": 3.87}, "lowest_mixture_of_other_formulas": [{"formula": "LaAlO3", "space_group": "R-3c", "share_of_atoms": 0.5, "formation_energy_eV_per_atom": -3.617, "structure_is_from": "the Materials Project"}, {"formula": "La2O2(O2)", "space_group": "C2/m", "share_of_atoms": 0.3, "formation_energy_eV_per_atom": -3.141, "structure_is_by_analogy": true}, {"formula": "MgO", "space_group": "Fm-3m", "share_of_atoms": 0.2, "formation_energy_eV_per_atom": -2.973, "structure_is_from": "the Materials Project"}], "energy_above_that_mixture_meV_per_atom": 89}, "structure": {"cell": {"a": 5.522, "c": 13.168}, "sites": [["La", "6c", 0, 0, 0.2506], ["Mg", "3a", 0, 0, 0], ["Al", "3b", 0, 0, 0.5], ["O", "18f", 0.0137, 0.4467, 0.2476]], "relaxed_in": "r²SCAN", "before_relaxation": {"source": "a calculated one from the Alexandria database", "space_group": "R-3", "cell": {"a": 5.57, "c": 13.243}, "sites": [["La", "6c", 0, 0, 0.251], ["Mg", "3a", 0, 0, 0], ["Al", "3b", 0, 0, 0.5], ["O", "18f", 0.0144, 0.4409, 0.2477]]}}, "notes_on_the_results": {"notes": ["The crystal's carriers and moments are those of holes in its anions' p bands. A functional without exact exchange spreads such holes too far, and so can a hybrid on the same symmetric structure. A real crystal would probably trap them, on single anions or in bonds between two, and not be a magnetic metal."]}, "run_times": {"relaxation_and_ground_state": ["The learned potential PET-MAD, first guess at the structure, which DFT may not use (10 atoms): 15 s on 4 vCPUs (AMD EPYC).", "r²SCAN single point, 5 runs (10 atoms): from 8 s (162 k-points, light settings) to 20 s (9×9×9 k-mesh) on 4 vCPUs (AMD EPYC), summing to 65 s.", "r²SCAN single point, 5 runs (spin-polarised): from 6 s (20 atoms, 81 k-points, light settings) to 13 s (10 atoms, 162 k-points, light settings) on 16 vCPUs (AMD EPYC), summing to 46 s.", "r²SCAN relaxation, 2 runs (10 atoms): 10 s (9×9×9 k-mesh, 4 steps) and 11 s (7×7×7 k-mesh, spin-polarised, 6 steps) on 16 vCPUs (AMD EPYC).", "r²SCAN single point with band energies, 2 runs (10 atoms, 9×9×9 k-mesh, spin-polarised): 9 s (bands at 3 k-points) and 17 s (bands at 294 k-points) on 16 vCPUs (AMD EPYC).", "Together these used 30 vCPU-minutes."]}}